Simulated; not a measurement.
{"formula": "Sc6IrIn5", "space_group": "Immm", "property": "plasma frequency and Fermi velocity", "method": {"name": "r²SCAN", "program": "The DFT code and BoltzTraP2 26.3.1", "known_error": "In our tests on 28 metals, its plasma frequencies missed the measured ones by 13% in the median and were mostly too high, most of all in the magnets Fe and FeSn, at 1.7 and 2.6 times the measured."}, "notes": ["BoltzTraP2 interpolated the bands from 965 irreducible k-points. The sums over the Fermi surface are at 300 K, without spin–orbit coupling. The plasma frequency is Drude's, unscreened. All electrons are taken to have one mean free path λ, which isn't calculated. Correlations that make electrons heavier are left out."], "values": {"plasma_frequency_eV": 2.76, "rms_fermi_velocity_1e5_m_per_s": 3.07, "resistivity_times_mean_free_path_1e-16_ohm_m2": 22.2, "lowest_plasma_frequency_eV": 2.59, "highest_plasma_frequency_eV": 2.94, "resistivity_times_mean_free_path_along_best_axis_1e-16_ohm_m2": 20.3, "resistivity_times_mean_free_path_along_worst_axis_1e-16_ohm_m2": 25.5}, "structure": {"cell": {"a": 4.523, "b": 8.271, "c": 13.646}, "sites": [["Sc", "4g", 0, 0.2057, 0], ["Sc", "8l", 0, 0.2679, 0.3404], ["Ir", "2b", 0, 0.5, 0.5], ["In", "2c", 0.5, 0.5, 0], ["In", "4i", 0, 0, 0.1837], ["In", "4j", 0.5, 0, 0.346]], "relaxed_in": "r²SCAN", "starting_structure": "a calculated one from the Alexandria database"}, "ground_state": {"method": "r²SCAN", "program": "dft", "energy_above_hull_meV_per_atom": 47, "magnetic_order": "none"}, "notes_on_the_results": {"notes": ["The plasma frequency is 2.94 eV along a, 2.75 along b and 2.59 along c, with a root mean square of 2.76. On their own k-mesh, these sums have 0.66 states per eV and atom at the Fermi level.", "The resistivity times λ is 20.3 × 10⁻¹⁶ Ω m² along a, 21.3 along b and 25.5 along c, with a harmonic mean of 22.2."]}, "run_times": {"this_property": ["r²SCAN single point with band energies, 8 runs (12 atoms, 192 k-points): from 13 s (bands at 58 k-points) to 42 s (bands at 320 k-points) on 16 vCPUs (Intel Xeon), summing to 3.6 min.", "BoltzTraP2, band interpolation and Boltzmann transport, 4 runs (12 atoms, 8 bands): from 3 s (58 irreducible k-points) to 9 s (965 irreducible k-points) on 4 vCPUs (Intel Xeon), summing to 20 s.", "Together these used 59 vCPU-minutes."]}}